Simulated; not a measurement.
{"formula": "LiYF4", "space_group": "I4_1/a", "property": "lattice thermal conductivity", "of": {"temperature_K": 300}, "method": {"name": "the phonons' Boltzmann equation with three-phonon, four-phonon and isotope scattering, and wave-like tunnelling between branches, on forces from r²SCAN", "program": "The DFT code, phono3py 4.13 and FourPhonon 1.3, with our own scripts for the force constants", "known_error": "In our test of r²SCAN near 300 K on 44 crystals that are bonded in three dimensions, it lay typically 13% above single crystals' measured values and 50% above polycrystals', and one in ten was off by a factor of 2."}, "notes": ["The conductivity is a mean over directions, for the perfect lattice as it is at 0 K, whether or not that survives to this temperature.", "The force constants were fitted to the forces in 118 randomly displaced supercells, with Born charges found by perturbation theory with r²SCAN.", "The strongest bonds set the cubic forces' share, which says little of a loosely held atom.", "The carriers' medians are weighted by the heat that each mode carries, and that of the free path needn't be the product of the other two. These medians follow whichever modes still carry the heat, so more scattering can raise them.", "Branches are counted from the lowest at each wavevector.", "The phonons' mesh has 810 wavevectors, and a listed mode's share of the heat is that of all its equivalent wavevectors together. The modes nearest Γ also stand for the longer waves that the mesh misses, so their shares, and those of the lowest frequencies, depend on the mesh.", "Tunnelling between branches is in the conductivity, and is left out of the shares of the heat and of the medians.", "Wavevectors q are in the reciprocal axes of the conventional cell.", "The remaining notes are on the crystal's structure and ground state.", "The gap of a halide in r²SCAN is typically 25 to 35% too narrow, by our tests."], "caution": "The crystal's structure or ground state is in some doubt; see the notes after the results.", "structure": {"origin_choice": 2, "cell": {"a": 5.158, "c": 10.73}, "sites": [["Li", "4a", 0, 0.25, 0.125], ["Y", "4b", 0, 0.25, 0.625], ["F", "16f", 0.1638, 0.0305, 0.794]], "relaxed_in": "r²SCAN", "starting_structure": "a measured one from the Crystallography Open Database"}, "values": {"conductivity_W_per_m_K": 5.7, "conductivity_by_axis_W_per_m_K": {"a": 5.2, "b": 5.2, "c": 6.8}, "isotopically_pure_conductivity_W_per_m_K": 5.7, "conductivity_in_100_nm_grains_W_per_m_K": 4.0, "conductivity_by_axis_within_one_100_nm_grain_W_per_m_K": {"a": 3.6, "b": 3.6, "c": 4.9}, "frequency_below_which_heat_is_carried_in_100_nm_grains_cm-1": {"50%": 76, "90%": 266}, "percent_of_heat_by_the_lowest_three_branches_in_100_nm_grains": 66, "lattice_thermal_diffusivity_mm2_per_s": 2.0, "isochoric_heat_capacity_MJ_per_m3_K": 2.91, "heat_carriers": {"median_free_path_nm": 30, "median_speed_km_per_s": 2.8, "median_lifetime_ps": 9.2, "percent_of_heat_capacity_that_carries_half_the_heat": 0.83}, "frequency_below_which_heat_is_carried_cm-1": {"50%": 58, "90%": 188}, "percent_of_heat_by_frequency_cm-1": {"0 to 50": 41, "50 to 100": 32, "100 to 150": 11, "150 to 200": 7, "200 to 250": 2, "250 to 300": 2, "300 to 350": 2, "over 350": 4}, "percent_of_heat_by_branch": {"1": 29, "2": 22, "3": 25, "4": 3, "5": 4, "6": 2, "7 to 36": 15}, "modes_that_carry_the_most_heat": [{"branch": 1, "at": "q = (1/9, 0, 0)", "equivalent_wavevectors": 4, "frequency_cm-1": 17, "speed_km_per_s": 3.3, "lifetime_ps": 84, "percent_of_heat": 4.8}, {"branch": 3, "at": "q = (1/9, 0, 0)", "equivalent_wavevectors": 4, "frequency_cm-1": 40, "speed_km_per_s": 5.5, "lifetime_ps": 27, "percent_of_heat": 4.3}, {"branch": 3, "at": "q = (1/9, 0, 1/5)", "equivalent_wavevectors": 8, "frequency_cm-1": 56, "speed_km_per_s": 5.7, "lifetime_ps": 14, "percent_of_heat": 4.0}, {"branch": 2, "at": "q = (1/9, 0, 1/5)", "equivalent_wavevectors": 8, "frequency_cm-1": 31, "speed_km_per_s": 3.1, "lifetime_ps": 35, "percent_of_heat": 3.0}, {"branch": 2, "at": "q = (1/9, 0, 0)", "equivalent_wavevectors": 4, "frequency_cm-1": 23, "speed_km_per_s": 3.1, "lifetime_ps": 54, "percent_of_heat": 2.8}, {"branch": 3, "at": "q = (0, 0, 1/5)", "equivalent_wavevectors": 2, "frequency_cm-1": 40, "speed_km_per_s": 6.4, "lifetime_ps": 31, "percent_of_heat": 2.8}, {"branch": 1, "at": "q = (1/9, 0, 1/5)", "equivalent_wavevectors": 8, "frequency_cm-1": 25, "speed_km_per_s": 2.8, "lifetime_ps": 38, "percent_of_heat": 2.6}, {"branch": 1, "at": "q = (1/9, 1/9, 0)", "equivalent_wavevectors": 4, "frequency_cm-1": 29, "speed_km_per_s": 3.6, "lifetime_ps": 38, "percent_of_heat": 2.2}], "heat_capacity_weighted_anharmonic_linewidth_percent_of_frequency": 2.1, "cubic_forces_at_classical_thermal_displacements_percent_of_harmonic": 18, "four_phonon_percent_of_heat_carrying_phonons_scattering": 7, "tunnelling_percent_of_conductivity": 9}, "measured": ["Measured: thermal conductivity 6 W/(m K) (scheelite, 300 K).", "Measured: thermal conductivity 5.3 W/(m K) (in the basal plane, 300 K).", "Measured: thermal conductivity 5.8 W/(m K) (single crystal, along c).", "Measured: thermal conductivity 6 W/(m K) (laser rod material).", "Measured: thermal conductivity 7.2 W/(m K) (along c, 300 K).", "Measured: thermal conductivity 6 W/(m K) (single crystal).", "Measured: thermal conductivity 7.2 W/(m K) (single crystal, in the basal plane)."], "ground_state": {"method": "r²SCAN", "program": "dft", "energy_above_hull_meV_per_atom": 0, "magnetic_order": "none"}, "notes_on_the_results": {"notes": ["The conductivity would be 7% higher without four-phonon scattering, and unchanged in the relaxation-time approximation.", "Our own correction for the longest sound waves, which phono3py's mesh samples poorly, gives 13% of the conductivity.", "The grains' walls are taken to scatter every phonon. The conductivity in grains includes 0.50 W/(m K) of tunnelling, which was calculated again with the walls' scattering added to the modes' widths. The values by axis within one grain include tunnelling.", "Tunnelling isn't calculated again for the mean values without four-phonon scattering and with one isotope of each element, but is held at 0.49 W/(m K).", "By the fitted force constants, the lowest optical mode at Γ is 141 cm⁻¹, moving the atoms mostly perpendicular to c, with 89% of its kinetic energy on F; and the lowest mode of the waves that double the cell, at q = (1/2, 0, 1/2), is 65 cm⁻¹, moving the atoms mostly perpendicular to c, with 49% of its kinetic energy on Y and 48% on F. A mode can be low because its atoms are heavy, so these shares needn't show which atom is held most loosely.", "A separate calculation of its harmonic spectrum, by frozen waves, found no imaginary mode at its own wavevectors.", "The remaining notes are on the crystal's structure and ground state.", "Learned potentials relaxed some other structures of this formula and put them higher, and DFT didn't calculate them, so one may still be lower."]}, "run_times": {"this_property": ["Drawing of randomly displaced supercells: 2 s on 4 vCPUs (AMD EPYC).", "r²SCAN single point, 24 runs (60 atoms): from 6 s to 11 s (both of those: 2×2×2 k-mesh) on 16 vCPUs (AMD EPYC), summing to 3.1 min.", "r²SCAN single point, 98 runs: from 8 s (36 atoms, 2×2×2 k-mesh) to 19 s (48 atoms, 2×2×2 k-mesh) on 4 vCPUs (AMD EPYC), summing to 24 min.", "r²SCAN DFPT permittivity and Born charges with their ground state (12 atoms, 75 k-points, further k-points of its own for the field's response): 5 s on 16 vCPUs (AMD EPYC).", "phono3py and FourPhonon, phonon Boltzmann transport with three-phonon scattering and randomly sampled four-phonon processes, after a fit of force constants to given forces (12 atoms, 810 three-phonon q-points): 3.8 min on 16 vCPUs (AMD EPYC).", "Together these used 3.5 vCPU-hours."]}}